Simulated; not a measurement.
{"formula": "Ta2O5", "space_group": "Cm", "property": "point defect", "of": {"defect": "interstitial O"}, "method": {"name": "DD-RSH-CAM supercell at one k-point, with the atoms held where r²SCAN left them after a search in PBEsol, and corrected for its size", "program": "VASP 6.6.1, with our DFT code for the band gap and the permittivities, and pydefect 0.10.1 for the correction"}, "notes": ["Charges from +4 to −2 were calculated, in a supercell of 84 atoms whose images lie 10.0 Å apart. There, at one mean-value k-point, away from Γ, VASP relaxed 30 defect structures with PBEsol, and then, with r²SCAN, the best at each charge that the defect held. A relaxation stops, often at its first step in the second functional, once it is predicted to gain under 4 meV more in the first or 8 meV in the second, and that gain is counted. One that runs out of steps may have up to 50 meV left. The size correction (after Kumagai and Oba) uses a static permittivity of 22 to 33 by axis.", "Each charge's spin was chosen at a k-point that splits degenerate levels, and in PBEsol unless another came close there, so a higher one may be the true one. Only its likeliest places were calculated, so a lower one may have been missed. Only the nearest neighbours are listed, so longer bonds may be left out.", "The remaining notes are on the crystal's structure and ground state.", "In a wide-gap oxide of Ti, V, Nb, Ta, Mo or W, the gap in r²SCAN is typically 0 to 15% below the measured edge of absorption, by our tests."], "caution": "Some of these results are doubtful; see the notes after them.", "structure": {"cell": {"a": 12.646, "b": 6.989, "c": 7.149, "beta": 121.84}, "sites": [["Ta", "2a", 0, 0, 0], ["Ta", "2a", 0.0483, 0, 0.5536], ["Ta", "2a", 0.4796, 0, 0.4523], ["Ta", "2a", 0.5438, 0, 0.0457], ["Ta", "4b", 0.2739, 0.2641, 0.0405], ["O", "2a", 0.0739, 0, 0.3191], ["O", "2a", 0.3158, 0, 0.161], ["O", "2a", 0.5091, 0, 0.7393], ["O", "2a", 0.5946, 0, 0.3662], ["O", "2a", 0.7285, 0, 0.1449], ["O", "2a", 0.8262, 0, 0.9457], ["O", "2a", 0.9562, 0, 0.7042], ["O", "4b", 0.1249, 0.208, 0.0603], ["O", "4b", 0.165, 0.1949, 0.737], ["O", "4b", 0.4238, 0.2005, 0.9943], ["O", "4b", 0.4255, 0.269, 0.3751]], "relaxed_in": "r²SCAN", "starting_structure": "a calculated one from the Materials Project"}, "values": {"host_band_gap_eV": 5.78, "stable_charges": [3, 2, -2], "further_charges_may_be_stable": true, "transition_levels": [{"charges": "+3/+2", "above_valence_band_eV": 1.28, "below_conduction_band_eV": 4.5}, {"charges": "+2/-2", "above_valence_band_eV": 2.3, "below_conduction_band_eV": 3.47}]}, "ground_state": {"method": "r²SCAN", "program": "our DFT code", "energy_above_hull_meV_per_atom": 56, "magnetic_order": "none"}, "notes_on_the_results": {"notes": ["VASP then ran DD-RSH-CAM on seven of the defect's structures and on the perfect cell, with the atoms held. Those are the states that were stable in r²SCAN or might become so, and the hybrid hasn't tested any other charge. The valence-band top is the perfect cell's highest level, moved by r²SCAN's step from its k-point to the true top, and the gap of 5.8 eV is DD-RSH-CAM's by our DFT code. These values leave out spin–orbit coupling, which narrows the ground state's gap by 0.04 eV. DD-RSH-CAM's share of exact exchange falls from 100% at short range to 21% at long range, which is the inverse of the crystal's electronic permittivity, and is half way between at 0.4 Å. Where a band edge is made of d levels whose shell isn't full, DD-RSH-CAM's gap can be far too wide: by 1 to 3 eV in the monoxides from MnO to NiO (Liu et al., 2020, J. Phys.: Condens. Matter 32, 015502). In our tests it is 0.7 eV too wide in TiO₂, whose shell is empty, and in LiCoO₂, whose cobalt has no moment, it is 6.5 eV where HSE06 gives 4.2.", "As the Fermi level rises through the gap, the defect's charge goes from +3 to +2, then −2. (+3/+2) lies 1.28 eV above the valence-band top and 4.50 eV below the conduction-band bottom. (+2/−2) lies 2.30 eV above the valence-band top and 3.47 eV below the conduction-band bottom. It takes more than one electron at once (negative U), and there the charge +1 lies 0.01 eV higher, 0 lies 0.53 eV higher and −1 lies 0.43 eV higher.", "Counting from the valence-band top, the study from r²SCAN's energies, in HSE06's gap of 4.6 eV, has (+3/+2) at 0.67 eV; (+2/−2) at 1.37 eV. That puts (+3/+2) 3.97 eV and (+2/−2) 3.27 eV below HSE06's conduction-band bottom.", "At a charge of −2, it has 3 Ta at 1.95 to 2.06 Å and 3 O at 2.23 to 2.27 Å, and 2 O atoms have moved 0.8 Å away from it. At a charge of +2, with two unpaired electrons and 96% of the atoms' spin on two O, it has 1 O at 1.22 Å, and one O atom has moved 1.1 Å towards it. At a charge of +3, with one unpaired electron and 79% of the atoms' spin on two O, it has 2 O at 1.36 to 1.39 Å.", "At a charge of +3, DD-RSH-CAM leaves a force of 2.8 eV/Å, net of any in the perfect cell, on an atom, so that state might gain up to some tenths of an eV by relaxing.", "In the study in r²SCAN, the last hole at a charge of +3 is bound hardly more deeply, if at all, than one that traps itself in the perfect crystal, which gains 0.72 eV with its self-interaction avoided. So it may belong or pass to the host, and that charge may not be stable.", "The remaining notes are on the crystal's structure and ground state.", "The crystal lies 56 meV per atom above another structure of this formula, one built by analogy with a form of Nb₂O₅, in space group C2/c.", "Another structure of this formula, one from the Materials Project in space group C2/m, lies 42 meV per atom below the crystal."], "on_the_method": {"known_error": "This sort of defect wasn't checked systematically, but donors' levels deeper than 0.1 eV were 0.4 eV from measured ones on average, and anion vacancies' 0.2 eV."}}, "run_times": {"this_property": ["Our DFT code, r²SCAN DFPT permittivity and Born charges with their ground state (21 atoms, 48 k-points, further k-points of its own for the field's response): 20 s on 16 vCPUs (AMD EPYC).", "Our DFT code, RPA@r²SCAN dielectric matrix at one q-point with its ground state (21 atoms, 4 k-points, 1,120 empty bands, 150 eV screening cutoff): 36 s on 16 vCPUs (AMD EPYC).", "Our DFT code, DD-RSH-CAM single point (21 atoms, 3×3×3 k-mesh): 98 s on 16 vCPUs (AMD EPYC).", "Our DFT code, DD-RSH-CAM's screened stand-in single point with band energies (21 atoms, 3×3×3 k-mesh, bands at 6 k-points): 2.8 min on 16 vCPUs (AMD EPYC).", "Our DFT code, r²SCAN single point (21 atoms, 48 k-points): 16 s on 4 vCPUs (AMD EPYC).", "Our DFT code, HSE06 single point with band energies (21 atoms, 3×3×3 k-mesh, bands at 6 k-points): 1.9 min on 16 vCPUs (AMD EPYC).", "Our DFT code, r²SCAN single point with band energies (21 atoms, 75 k-points, bands at 4 k-points): 26 s on 4 vCPUs (AMD EPYC).", "Our DFT code, r²SCAN DFPT Γ-point phonons, permittivity and Born charges with their ground state (21 atoms, 48 k-points, further k-points of its own for the field's response): 69 s on 16 vCPUs (AMD EPYC).", "pydefect, finite-size charge corrections, 45 runs: 2 to 5 s each on 4 vCPUs, summing to 2.1 min.", "Its runs, timed or not, include those on the perfect crystal, and the semilocal search for the defect's structures."]}}